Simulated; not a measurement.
{"formula": "WTe3SeBr", "space_group": "P-1", "property": "relaxed structure and formation energy", "method": {"name": "r²SCAN+rVV10", "program": "our DFT code", "known_error": "On crystals of molecules or chains in our tests, it missed measured formation enthalpies by 0.07 eV per atom and volumes by 3% on average. Its competing phases and elements may have used any of our builds. Put on one zero, their energies agreed within 0.13 meV per atom in nine of ten, but about one magnetic run in fifty ended in another state."}, "notes": ["The values with spin–orbit coupling rest on a further run, with no atom moved. All the others leave it out. In our tests on six compounds, our DFT code and VASP differed by 0.01 eV per atom on average in the coupling's effect on the formation energy.", "The hull is built from a list of measured and predicted phases of these elements, in the same method. Most of those were relaxed by a learned potential and then loosely by DFT, which in a few left the potential's cell as it was.", "In our tests the cohesive energies of 22 transition metals missed by 0.4 eV per atom on average, and a compound carries its elements' errors in proportion.", "A label such as Te1 counts that element's sites, in the structure's order.", "Our list of phases has no other structure of this formula, so none was compared.", "Without spin–orbit coupling, a narrow gap in r²SCAN+rVV10 of a compound of Sb, Te, Hg or Tl can be too wide as well as too narrow."], "caution": "Some of these results are doubtful; see the notes after them.", "values": {"formation_energy_eV_per_atom": -0.258, "energy_above_hull_meV_per_atom": 35, "cohesive_energy_eV_per_atom": 3.61, "band_gap_eV": 1.04, "gap_is_direct": true, "least_direct_gap_eV": 1.04, "density_g_per_cm3": 6.84, "volume_Å3_per_atom": 29.35, "magnetic_order": "none", "formation_energy_with_spin_orbit_eV_per_atom": -0.239, "band_gap_with_spin_orbit_eV": 0.99, "least_direct_gap_with_spin_orbit_eV": 0.99, "dimensions_of_bonding": 1, "is_polar": false, "nearest_neighbours_Å": {"W–Se": 2.57, "Te–Se": 2.68, "Te–Te": 2.68, "Te–Br": 2.83}, "neighbours": {"W": "2 Se at 2.57 Å, 6 Te at 2.73 to 2.88 Å and 1 W at 2.89 Å", "Te1": "1 Se at 2.68 Å, 2 W at 2.73 Å and 1 Br at 2.83 Å", "Te2": "1 Te at 2.68 Å and 2 W at 2.88 Å", "Te3": "1 Te at 2.68 Å and 2 W at 2.85 and 2.86 Å", "Se": "2 W at 2.57 Å and 1 Te at 2.68 Å", "Br": "1 Te at 2.83 Å"}, "lowest_mixture_of_other_formulas": [{"formula": "WTe6Br3", "space_group": "P-1", "share_of_atoms": 0.417, "formation_energy_eV_per_atom": -0.227, "structure_is_by_analogy": true}, {"formula": "WSe2", "space_group": "P6_3/mmc", "share_of_atoms": 0.25, "formation_energy_eV_per_atom": -0.614, "structure_is_from": "the Materials Project"}, {"formula": "WTe4Br", "space_group": "P-1", "share_of_atoms": 0.25, "formation_energy_eV_per_atom": -0.177, "structure_is_by_analogy": true}, {"formula": "Te", "share_of_atoms": 0.083}], "energy_above_that_mixture_meV_per_atom": 35}, "structure": {"cell": {"a": 6.69, "b": 7.901, "c": 7.759, "alpha": 112.07, "beta": 102.63, "gamma": 101.62}, "sites": [["W", "2i", 0.2158, 0.0004, 0.4995], ["Te", "2i", 0.1241, 0.3309, 0.6807], ["Te", "2i", 0.3887, 0.8696, 0.1816], ["Te", "2i", 0.4572, 0.7577, 0.5633], ["Se", "2i", 0.027, 0.886, 0.7089], ["Br", "2i", 0.2481, 0.4028, 0.0803]], "relaxed_in": "r²SCAN+rVV10", "before_relaxation": {"source": "a calculated one from the Open Quantum Materials Database", "space_group": "P-1", "cell": {"a": 6.726, "b": 8.268, "c": 8.505, "alpha": 116.56, "beta": 104.07, "gamma": 99.21}, "sites": [["W", "2i", 0.2169, 0.0002, 0.4997], ["Te", "2i", 0.132, 0.3245, 0.7226], ["Te", "2i", 0.3883, 0.9015, 0.1979], ["Te", "2i", 0.4495, 0.7401, 0.5036], ["Se", "2i", 0.0201, 0.8557, 0.655], ["Br", "2i", 0.2552, 0.3739, 0.0896]]}}, "notes_on_the_results": {"notes": ["DFT reaches this structure both by itself and after a learned potential has taken the relaxation's first steps. No distortion of lower symmetry was looked for, except any that an order of spins or orbitals brings, so the crystal may be unstable against one.", "The crystal's relaxation moved far from the starting structure.", "The strongest bonds, judged by their lengths, form chains, and the shortest contact between those is Te–Br at 3.35 Å.", "The formation energy is relative to bcc W, trigonal Te, trigonal Se and solid Br₂.", "No moments survive from a start with parallel spins.", "The band gap is direct, at the zone-boundary point k = (0, 0.5, −0.5). Here k is in the reciprocal axes of the conventional cell."]}, "run_times": {"relaxation_and_ground_state": ["The learned potential PET-MAD, first guess at the structure, which DFT may not use (12 atoms): 19 s on 4 vCPUs (AMD EPYC).", "Our DFT code, r²SCAN+rVV10 single point, 2 runs (12 atoms, 36 k-points, spin-polarised): 11 s each on 16 vCPUs (Intel Xeon).", "Our DFT code, r²SCAN+rVV10 single point (12 atoms, 3×3×3 k-mesh): 23 s on 4 vCPUs (Intel Xeon).", "Our DFT code, r²SCAN+rVV10 relaxation, 5 runs (12 atoms): from 7 s (36 k-points, 2 steps) to 25 s (36 k-points, 12 steps) on 16 vCPUs (Intel Xeon), summing to 88 s.", "Our DFT code, r²SCAN+rVV10 single point with band energies, 2 runs (12 atoms, 36 k-points): 10 s (bands at 24 k-points) and 17 s (bands at 124 k-points) on 16 vCPUs (Intel Xeon).", "Our DFT code, r²SCAN+rVV10+SOC single point with band energies (12 atoms, 3×3×3 k-mesh, bands at 13 k-points): 18 s on 16 vCPUs (Intel Xeon).", "Together these used 44 vCPU-minutes."]}}